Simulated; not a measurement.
{"formula": "Rb2MnGeCl6", "space_group": "Fm-3m", "property": "effective masses", "method": {"name": "r²SCAN+U+rVV10 without spin–orbit coupling or phonons, as the bare bands' conductivity masses, averaged over each edge's carriers at 300 K", "program": "The DFT code and BoltzTraP2 26.3.1", "known_error": "We have no test on magnets, whose masses depend strongly on the functional and the U."}, "notes": ["The distance to the next band is the least at one k-point, among the states within 0.1 eV of the edge.", "The masses are averaged over magnetic domains.", "The moments are held in their order, which a real crystal may have lost at 300 K. Another order, even of nearly the same energy, can halve or double a heavy mass.", "These masses can depend strongly on the U, and with the same U two codes differed by a quarter in one of our tests. Real carriers in such a crystal may hop as small polarons, which are left out.", "The remaining notes are on the crystal's structure and ground state.", "In our tests on five chlorides and bromides, the gap in r²SCAN with a U was up to 1.5 eV too narrow.", "r²SCAN+U+rVV10 can choose the wrong magnetic order, or give one to a crystal that really has none."], "values": {"electron_mass_mₑ": 0.5, "electron_density_of_states_mass_mₑ": 1.2, "effective_density_of_conduction_states_at_300_K_per_cm3": 3.2e+19, "distance_to_the_next_conduction_band_of_its_spin_eV": 0.48, "hole_mass_mₑ": 1.1, "hole_density_of_states_mass_mₑ": 2.3, "effective_density_of_valence_states_at_300_K_per_cm3": 8.5e+19, "distance_to_the_next_valence_band_of_its_spin_eV": 0.5}, "structure": {"cell": {"a": 10.239}, "sites": [["Rb", "8c", 0.25, 0.25, 0.25], ["Mn", "4a", 0, 0, 0], ["Ge", "4b", 0.5, 0.5, 0.5], ["Cl", "24e", 0.2448, 0, 0]], "relaxed_in": "r²SCAN+U+rVV10 (U = 1.7 eV on Mn)", "starting_structure": "a calculated one from the Open Quantum Materials Database"}, "ground_state": {"method": "r²SCAN+U+rVV10", "program": "dft", "energy_above_hull_meV_per_atom": 33, "magnetic_order": "antiferromagnetic"}, "notes_on_the_results": {"notes": ["The magnetic cell is twice as large as the crystal's primitive cell. That folds the bands, so the next band can be the same one, brought from another wavevector."]}, "run_times": {"this_property": ["r²SCAN+U+rVV10 single point with band energies, 6 runs (20 atoms, 108 k-points, spin-polarised): from 21 s (bands at 16 k-points) to 66 s (bands at 320 k-points) on 16 vCPUs, summing to 4.1 min.", "BoltzTraP2, band interpolation and Boltzmann transport (20 atoms, 8 bands, 428 irreducible k-points): 7 s on 4 vCPUs (AMD EPYC).", "Together these used 66 vCPU-minutes."]}}